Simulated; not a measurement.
{"series": "A free film of polar orthorhombic (Pca2₁) HfO2 with (100) faces, 8 layers of cations thick, bare", "what_changes": "the strain", "about": "These values are gathered from the members' own records, and the series may have further members that aren't given here. A pair of members is compared in the methods that have both. The methods disagree on it if two put it in opposite orders, each by more than any stated margin, and it's otherwise too close to tell if one is within that margin. Signs are counted likewise. A percentage is null where the mean size is within the margin. Agreement between methods doesn't show that they're right.", "quantities": [{"quantity": "the mean surface energy of its two faces, in J/m²", "methods_and_checks": ["Single points, in VASP unless another code is named, on r²SCAN+rVV10 structures that the learned potential PET-MAD searched, at 0 K with static nuclei. One-shot HSE06 is HSE06's energy and levels on r²SCAN+rVV10's orbitals, without self-consistency. r²SCAN+rVV10's bare surface energies, as means over Wulff shapes, against 17 measured on oxides, nearly all by calorimetry on powders: 28% off on average (our mark is 25%), and 7 are too large in size; the changes between them are 79% off (mark 50%), and 37 of 49 go the right way. This missed our marks. The measurements disagree too: monoclinic ZrO2 has 3.45 J/m² by its heat of solution (Radha et al., 2009), and 1.93 by that of adsorbing water (Drazin and Castro, 2015). r²SCAN+rVV10's shifts of the outer atoms, against 18 from diffraction on TiO2, Al2O3, MgO and ZnO: 64% off on average (our mark is 40%), and 12 are too large in size; 16 of 18 have the right sign. This missed our marks. A search with twice the effort, from another seed, found a lower form, by over 0.02 J/m², in 0 of 40 bare films that keep their phase. The largest gain was 0.00 J/m², or 0% of their mean surface energy. The records give the forms so found, but a film with no such start may have missed as much."], "members": [{"member": "at its crystal's own lattice", "r²SCAN+rVV10": 1.994, "r²SCAN": 1.709, "PBEsol": 1.638, "LDA": 1.915, "one-shot HSE06": 1.539, "HSE06": 1.533}, {"member": "with its lattice free", "r²SCAN+rVV10": 1.826, "r²SCAN": 1.542, "PBEsol": 1.468, "LDA": 1.733, "one-shot HSE06": 1.364, "HSE06": 1.358}], "agreement": {"margin": 0.02, "all methods": {"on_each_member's_sign": {"agree": 2, "disagree": 0}, "on_each_pair's_order": {"agree": 1, "disagree": 0}}, "r²SCAN against r²SCAN+rVV10": {"on_each_member's_sign": {"agree": 2, "disagree": 0}, "on_each_pair's_order": {"agree": 1, "disagree": 0}, "mean_difference": -0.284, "mean_absolute_difference_as_percent_of_the_mean_size": 14.9, "mean_absolute_difference_in_changes_between_members_as_percent_of_their_mean_size": 0.6}, "PBEsol against r²SCAN+rVV10": {"on_each_member's_sign": {"agree": 2, "disagree": 0}, "on_each_pair's_order": {"agree": 1, "disagree": 0}, "mean_difference": -0.357, "mean_absolute_difference_as_percent_of_the_mean_size": 18.7, "mean_absolute_difference_in_changes_between_members_as_percent_of_their_mean_size": 1.2}, "LDA against r²SCAN+rVV10": {"on_each_member's_sign": {"agree": 2, "disagree": 0}, "on_each_pair's_order": {"agree": 1, "disagree": 0}, "mean_difference": -0.086, "mean_absolute_difference_as_percent_of_the_mean_size": 4.5, "mean_absolute_difference_in_changes_between_members_as_percent_of_their_mean_size": 8.3}, "one-shot HSE06 against r²SCAN+rVV10": {"on_each_member's_sign": {"agree": 2, "disagree": 0}, "on_each_pair's_order": {"agree": 1, "disagree": 0}, "mean_difference": -0.459, "mean_absolute_difference_as_percent_of_the_mean_size": 24.0, "mean_absolute_difference_in_changes_between_members_as_percent_of_their_mean_size": 4.2}, "HSE06 against r²SCAN+rVV10": {"on_each_member's_sign": {"agree": 2, "disagree": 0}, "on_each_pair's_order": {"agree": 1, "disagree": 0}, "mean_difference": -0.465, "mean_absolute_difference_as_percent_of_the_mean_size": 24.3, "mean_absolute_difference_in_changes_between_members_as_percent_of_their_mean_size": 4.2}}}, {"quantity": "the film's energy over the compound's usual crystal, in meV per cation", "methods_and_checks": ["Single points, in VASP unless another code is named, on r²SCAN+rVV10 structures that the learned potential PET-MAD searched, at 0 K with static nuclei. One-shot HSE06 is HSE06's energy and levels on r²SCAN+rVV10's orbitals, without self-consistency. r²SCAN+rVV10's bare surface energies, as means over Wulff shapes, against 17 measured on oxides, nearly all by calorimetry on powders: 28% off on average (our mark is 25%), and 7 are too large in size; the changes between them are 79% off (mark 50%), and 37 of 49 go the right way. This missed our marks. The measurements disagree too: monoclinic ZrO2 has 3.45 J/m² by its heat of solution (Radha et al., 2009), and 1.93 by that of adsorbing water (Drazin and Castro, 2015). r²SCAN+rVV10's shifts of the outer atoms, against 18 from diffraction on TiO2, Al2O3, MgO and ZnO: 64% off on average (our mark is 40%), and 12 are too large in size; 16 of 18 have the right sign. This missed our marks. A search with twice the effort, from another seed, found a lower form, by over 0.02 J/m², in 0 of 40 bare films that keep their phase. The largest gain was 0.00 J/m², or 0% of their mean surface energy. The records give the forms so found, but a film with no such start may have missed as much."], "members": [{"member": "at its crystal's own lattice", "r²SCAN+rVV10": 437.8, "r²SCAN": 398.5, "PBEsol": 382.8, "LDA": 426.1, "one-shot HSE06": 375.3, "HSE06": 374.6}, {"member": "with its lattice free", "r²SCAN+rVV10": 404.7, "r²SCAN": 365.6, "PBEsol": 349.4, "LDA": 390.2, "one-shot HSE06": 340.6, "HSE06": 340.0}], "agreement": {"margin": 3.0, "all methods": {"on_each_member's_sign": {"agree": 2, "disagree": 0}, "on_each_pair's_order": {"agree": 1, "disagree": 0}}, "r²SCAN against r²SCAN+rVV10": {"on_each_member's_sign": {"agree": 2, "disagree": 0}, "on_each_pair's_order": {"agree": 1, "disagree": 0}, "mean_difference": -39.2, "mean_absolute_difference_as_percent_of_the_mean_size": 9.3, "mean_absolute_difference_in_changes_between_members_as_percent_of_their_mean_size": 0.6}, "PBEsol against r²SCAN+rVV10": {"on_each_member's_sign": {"agree": 2, "disagree": 0}, "on_each_pair's_order": {"agree": 1, "disagree": 0}, "mean_difference": -55.2, "mean_absolute_difference_as_percent_of_the_mean_size": 13.1, "mean_absolute_difference_in_changes_between_members_as_percent_of_their_mean_size": 0.9}, "LDA against r²SCAN+rVV10": {"on_each_member's_sign": {"agree": 2, "disagree": 0}, "on_each_pair's_order": {"agree": 1, "disagree": 0}, "mean_difference": -13.1, "mean_absolute_difference_as_percent_of_the_mean_size": 3.1, "mean_absolute_difference_in_changes_between_members_as_percent_of_their_mean_size": 8.5}, "one-shot HSE06 against r²SCAN+rVV10": {"on_each_member's_sign": {"agree": 2, "disagree": 0}, "on_each_pair's_order": {"agree": 1, "disagree": 0}, "mean_difference": -63.3, "mean_absolute_difference_as_percent_of_the_mean_size": 15.0, "mean_absolute_difference_in_changes_between_members_as_percent_of_their_mean_size": 4.8}, "HSE06 against r²SCAN+rVV10": {"on_each_member's_sign": {"agree": 2, "disagree": 0}, "on_each_pair's_order": {"agree": 1, "disagree": 0}, "mean_difference": -63.9, "mean_absolute_difference_as_percent_of_the_mean_size": 15.2, "mean_absolute_difference_in_changes_between_members_as_percent_of_their_mean_size": 4.5}}}, {"quantity": "the film's gap, in eV", "methods_and_checks": ["Single points, in VASP unless another code is named, on r²SCAN+rVV10 structures that the learned potential PET-MAD searched, at 0 K with static nuclei. One-shot HSE06 is HSE06's energy and levels on r²SCAN+rVV10's orbitals, without self-consistency. The crystals' ionisation energies in HSE06, one-shot or self-consistent, against 9 from photoemission on oxides and GaN: 7% off on average (our mark is 10%), and 3 are too large in size; the changes between them are 71% off (mark 50%), and 24 of 27 go the right way. This missed our marks. A search with twice the effort, from another seed, found a lower form, by over 0.02 J/m², in 0 of 40 bare films that keep their phase. The largest gain was 0.00 J/m², or 0% of their mean surface energy. The records give the forms so found, but a film with no such start may have missed as much. One-shot gaps are wider than self-consistent ones by 10% in TiO2, 32% in CeO2, and within 5% of them in our other compounds that had both."], "members": [{"member": "at its crystal's own lattice", "r²SCAN+rVV10": 4.29, "one-shot HSE06": 5.53, "HSE06": 5.41}, {"member": "with its lattice free", "r²SCAN+rVV10": 4.62, "one-shot HSE06": 5.88, "HSE06": 5.77}], "agreement": {"margin": 0.05, "all methods": {"on_each_member's_sign": {"agree": 2, "disagree": 0}, "on_each_pair's_order": {"agree": 1, "disagree": 0}}, "one-shot HSE06 against r²SCAN+rVV10": {"on_each_member's_sign": {"agree": 2, "disagree": 0}, "on_each_pair's_order": {"agree": 1, "disagree": 0}, "mean_difference": 1.25, "mean_absolute_difference_as_percent_of_the_mean_size": 28.1, "mean_absolute_difference_in_changes_between_members_as_percent_of_their_mean_size": 6.1}, "HSE06 against r²SCAN+rVV10": {"on_each_member's_sign": {"agree": 2, "disagree": 0}, "on_each_pair's_order": {"agree": 1, "disagree": 0}, "mean_difference": 1.13, "mean_absolute_difference_as_percent_of_the_mean_size": 25.5, "mean_absolute_difference_in_changes_between_members_as_percent_of_their_mean_size": 9.1}}}, {"quantity": "the crystal's ionisation energy through the film's faces, as their mean, in eV", "methods_and_checks": ["Single points, in VASP unless another code is named, on r²SCAN+rVV10 structures that the learned potential PET-MAD searched, at 0 K with static nuclei. One-shot HSE06 is HSE06's energy and levels on r²SCAN+rVV10's orbitals, without self-consistency. The crystals' ionisation energies in HSE06, one-shot or self-consistent, against 9 from photoemission on oxides and GaN: 7% off on average (our mark is 10%), and 3 are too large in size; the changes between them are 71% off (mark 50%), and 24 of 27 go the right way. This missed our marks. A search with twice the effort, from another seed, found a lower form, by over 0.02 J/m², in 0 of 40 bare films that keep their phase. The largest gain was 0.00 J/m², or 0% of their mean surface energy. The records give the forms so found, but a film with no such start may have missed as much. One-shot gaps are wider than self-consistent ones by 10% in TiO2, 32% in CeO2, and within 5% of them in our other compounds that had both."], "members": [{"member": "at its crystal's own lattice", "r²SCAN+rVV10": 8.04, "one-shot HSE06": 8.79, "HSE06": 8.79}, {"member": "with its lattice free", "r²SCAN+rVV10": 8.26, "one-shot HSE06": 9.01, "HSE06": 9.03}], "agreement": {"margin": 0.05, "all methods": {"on_each_member's_sign": {"agree": 2, "disagree": 0}, "on_each_pair's_order": {"agree": 1, "disagree": 0}}, "one-shot HSE06 against r²SCAN+rVV10": {"on_each_member's_sign": {"agree": 2, "disagree": 0}, "on_each_pair's_order": {"agree": 1, "disagree": 0}, "mean_difference": 0.75, "mean_absolute_difference_as_percent_of_the_mean_size": 9.2, "mean_absolute_difference_in_changes_between_members_as_percent_of_their_mean_size": 0.0}, "HSE06 against r²SCAN+rVV10": {"on_each_member's_sign": {"agree": 2, "disagree": 0}, "on_each_pair's_order": {"agree": 1, "disagree": 0}, "mean_difference": 0.76, "mean_absolute_difference_as_percent_of_the_mean_size": 9.3, "mean_absolute_difference_in_changes_between_members_as_percent_of_their_mean_size": 9.1}}}, {"quantity": "the polar shift in the film's middle, as a percentage of the crystal's", "methods_and_checks": ["Single points, in VASP unless another code is named, on r²SCAN+rVV10 structures that the learned potential PET-MAD searched, at 0 K with static nuclei. One-shot HSE06 is HSE06's energy and levels on r²SCAN+rVV10's orbitals, without self-consistency. It hasn't been checked against measurements. A search with twice the effort, from another seed, found a lower form, by over 0.02 J/m², in 0 of 40 bare films that keep their phase. The largest gain was 0.00 J/m², or 0% of their mean surface energy. The records give the forms so found, but a film with no such start may have missed as much."], "members": [{"member": "at its crystal's own lattice", "r²SCAN+rVV10": 93.0}, {"member": "with its lattice free", "r²SCAN+rVV10": 91.0}]}]}